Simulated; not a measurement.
{"formula": "Cu2ZnSnS4", "space_group": "I-4", "property": "the gap's shift by zero-point motion and by warming, and its slope", "method": {"name": "the gap with temperature, starting from the crystal as relaxed in r²SCAN", "program": "VASP 6.6.1; our DFT code; the learned potential PET-OMAD; the learned potential PET-MAD", "settings": {"functional": "r2SCAN"}, "run_in": "r²SCAN", "by_quantity": ["band gap: r²SCAN's gap plus its shift to 300 K, by r²SCAN's harmonic phonons, and in part a learned potential's expansion of a structure that it relaxed and DFT didn't", "slope of the gap with temperature, zero-point shift of the gap: r²SCAN's harmonic phonons, and in part a learned potential's expansion of a structure that it relaxed and DFT didn't"], "in_general": "Second-order perturbation theory (Allen, Heine and Cardona, non-adiabatic) shifts the ground state's band edges by PBEsol's or r²SCAN's harmonic phonons, corrected for long polar waves. Thermal expansion comes from a learned potential, which relaxes the crystal itself, and its effect from the ground state's method. Anharmonicity, spin–orbit coupling and excitons are omitted. PBE's zero-point shifts mostly lie within 25% of measured ones (Miglio and others, 2020), and slopes are usually too gentle. A run that names no functional takes r²SCAN where the tool allows that for the crystal, and otherwise PBEsol. In our tests on 15 crystals, r²SCAN's zero-point shifts were 40% over measured ones at the median. PBEsol's shifts are ABINIT's or Quantum ESPRESSO 7.5's, with our own pseudopotentials. r²SCAN's are VASP's, from displaced supercells. Our scripts join the sums and work out α, the expansion, supercells' force constants and, outside ABINIT, the longest waves."}, "caution": "Some of these results are doubtful; see the notes after them.", "structure": {"cell": {"a": 5.414, "c": 10.823}, "sites": [["Cu", "2a", 0, 0, 0], ["Cu", "2c", 0, 0.5, 0.25], ["Zn", "2b", 0, 0, 0.5], ["Sn", "2d", 0, 0.5, 0.75], ["S", "8g", 0.2422, 0.2642, 0.3791]], "relaxed_in": "r²SCAN", "starting_structure": "a measured one from the Crystallography Open Database"}, "values": {"zero-point_shift_of_the_gap_with_r²SCAN's_phonons_in_meV": -64, "shift_of_the_gap_at_300_K_from_the_static_crystal's_with_r²SCAN's_phonons_in_meV": -95, "change_of_the_gap_with_temperature_near_300_K_with_r²SCAN's_phonons_in_meV/K": -0.203, "change_of_the_gap_with_temperature_near_300_K_at_a_fixed_lattice_with_r²SCAN's_phonons_in_meV/K": -0.125, "zero-point_shift_of_the_gap_at_a_fixed_lattice_with_r²SCAN's_phonons_in_meV": -44, "shift_of_the_gap_at_300_K_at_a_fixed_lattice_with_r²SCAN's_phonons_in_meV": -63, "band_gap_at_300_K_with_r²SCAN's_phonons_in_eV": 0.38, "Fröhlich_coupling_α_of_the_more_strongly_coupled_carrier_with_r²SCAN's_phonons": 0.4}, "notes_on_the_results": {"notes": ["The gap with temperature, by the non-adiabatic theory of Allen, Heine and Cardona in VASP, with r²SCAN's electrons and harmonic phonons in the ground state's own cell. Between the ground state's band edges this calculation has a gap of 0.49 eV.", "At a fixed lattice, zero-point motion moves the valence edge (at Γ) by +11 meV and the conduction edge (at Γ) by −32, and so the gap by −44. At 300 K these are −2, −64 and −63 meV.", "For comparison, the long-range field of polar phonons alone would bind a hole by 13 meV (α = 0.37, with ⟨√m⟩² = 0.67 electron masses), and an electron by 6 meV (α = 0.16, with ⟨√m⟩² = 0.12 electron masses). That is Fröhlich's αħω, with ε∞ = 9.3, ε₀ = 11.8 and a mean polar phonon of 36 meV. The Born charges and ε∞ are by perturbation theory in our DFT code, with r²SCAN.", "The phonons' mean energy is 24 meV. The atoms' root mean square displacements along one axis at 0 and 300 K are, in pm: S 5.0 and 9.3; Cu 5.3 and 12.4; Zn 4.8 and 10.6; Sn 3.8 and 9.0.", "The thermal expansion is by the quasi-harmonic approximation to first order, in the learned potential PET-OMAD, on a structure that the potential relaxed and DFT didn't. Put on the ground state's own cell, it changes the volume by +0.62% at 0 K and +1.01% at 300 K, by which temperature it has changed a by +0.33% and c by +0.34%. In r²SCAN that moves the gap by −20 and −32 meV, with a slope of −0.078 meV/K near 300 K. A second learned potential, PET-MAD, gives its own expansion, likewise of a structure that it relaxed, by which the gap in r²SCAN moves by −18 and −31 meV, with a slope of −0.077 meV/K. Such potentials' expansions are typically 10 to 20% off measurement, and they often err on which axis expands more.", "In all, the gap lies −64 meV from the static crystal's at 0 K, and −95 meV at 300 K. Near 300 K it changes by −0.203 meV/K: −0.125 by vibrations and −0.078 by expansion. With r²SCAN's static gap of 0.48 eV, that leaves 0.38 eV at 300 K.", "The phonons were calculated in one supercell, of 64 atoms and with one wave vector for its electrons, and interpolated to a mesh of 16×16×16, with a correction for longer polar waves. Halving that mesh moves the shifts at 0 and 300 K by 6 and 3 meV, and the slope by 0.01 meV/K. The interpolation has the atoms' dipoles but not their quadrupoles, which overstates the piezoelectric coupling to sound, and can steepen the gap's fall by a few hundredths of a meV/K."], "on_the_method": {"caveats": ["A second learned potential, PET-MAD, gives its own expansion, likewise of a structure that it relaxed, by which the gap in r²SCAN moves by −18 and −31 meV, with a slope of −0.077 meV/K. Such potentials' expansions are typically 10 to 20% off measurement, and they often err on which axis expands more."]}}, "run_times": {"this_calculation": ["Our DFT code, r²SCAN single point, 8 runs (8 atoms, 245 k-points): 8 to 10 s each on 4 vCPUs (AMD EPYC), summing to 72 s.", "Our DFT code, r²SCAN DFPT permittivity and Born charges with their ground state (8 atoms, 245 k-points, 245-point k-mesh for the density and further k-points of its own for the field's response): 53 s on 16 vCPUs (AMD EPYC).", "The learned potential PET-OMAD, relaxation, and quasi-harmonic phonons in supercells (8-atom unit cell): 88 s on 4 vCPUs (Intel Xeon).", "Our DFT code, r²SCAN single point with band energies, 7 runs (8 atoms, 128 k-points, bands at 24 k-points): 9 to 10 s each on 4 vCPUs (AMD EPYC), summing to 67 s.", "The learned potential PET-MAD, relaxation, and quasi-harmonic phonons in supercells (8-atom unit cell): 2.2 min on 4 vCPUs (Intel Xeon)."]}}